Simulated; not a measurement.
{"formula": "Ba4H4ICl3", "space_group": "P4mm", "property": "effective masses", "method": {"name": "r²SCAN+rVV10 without spin–orbit coupling or phonons, as the bare bands' conductivity masses, averaged over each edge's carriers at 300 K", "program": "The DFT code and BoltzTraP2 26.3.1", "known_error": "In our tests against HSE06 with spin–orbit coupling, r²SCAN's mean masses were 8% off for the electrons of 12 semiconductors and 13% off for the holes of nine, which were mostly too light."}, "notes": ["A carrier's mass is the harmonic mean over directions.", "The distance to the next band is the least at one k-point, among the states within 0.1 eV of the edge.", "Spin–orbit coupling on its heavy atoms can change the masses markedly.", "The remaining notes are on the crystal's structure and ground state.", "The gap in r²SCAN+rVV10 is typically 20 to 30% too narrow, by our tests."], "structure": {"cell": {"a": 4.435, "c": 15.034}, "sites": [["Ba", "1a", 0, 0, 0], ["Ba", "1a", 0, 0, 0.4687], ["Ba", "1b", 0.5, 0.5, 0.1928], ["Ba", "1b", 0.5, 0.5, 0.663], ["H", "2c", 0.5, 0, 0.0994], ["H", "2c", 0.5, 0, 0.5696], ["I", "1a", 0, 0, 0.764], ["Cl", "1a", 0, 0, 0.261], ["Cl", "1b", 0.5, 0.5, 0.4091], ["Cl", "1b", 0.5, 0.5, 0.9372]], "relaxed_in": "r²SCAN+rVV10", "starting_structure": "a calculated one, made by putting other elements into a structure from the Materials Project or the Crystallography Open Database and relaxing it with the learned potential PET-OMat"}, "values": {"electron_mass_mₑ": 0.64, "electron_masses_by_direction_mₑ": {"in the ab plane": 0.45, "along c": 3.7}, "electron_density_of_states_mass_mₑ": 0.75, "effective_density_of_conduction_states_at_300_K_per_cm3": 1.6e+19, "conduction_bottom_at": "Γ", "distance_to_the_next_conduction_band_eV": 0.51, "hole_mass_mₑ": 2.1, "hole_masses_by_direction_mₑ": {"in the ab plane": 6.2, "along c": 0.91}, "hole_density_of_states_mass_mₑ": 2.9, "effective_density_of_valence_states_at_300_K_per_cm3": 1.3e+20, "valence_top_at": "Γ", "distance_to_the_next_valence_band_eV": 0.25}, "ground_state": {"method": "r²SCAN+rVV10", "program": "dft", "energy_above_hull_meV_per_atom": 19, "magnetic_order": "none"}, "run_times": {"this_property": ["r²SCAN+rVV10 single point with band energies, 2 runs (12 atoms, 32 k-points): 9 s (bands at 30 k-points) and 10 s (bands at 7 k-points) on 4 vCPUs.", "r²SCAN+rVV10 single point with band energies, 4 runs (12 atoms, 32 k-points): from 8 s (bands at 116 k-points) to 18 s (bands at 320 k-points) on 16 vCPUs, summing to 45 s.", "BoltzTraP2, band interpolation and Boltzmann transport (12 atoms, 4 bands, 231 irreducible k-points): 6 s on 4 vCPUs (Intel Xeon).", "Together these used 14 vCPU-minutes."]}}